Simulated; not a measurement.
{"formula": "W2SeS3", "space_group": "Pm", "property": "band gap's change with temperature", "method": {"name": "the non-adiabatic theory of Allen, Heine and Cardona, with r²SCAN's electrons and harmonic phonons from displaced atoms in a supercell", "program": "VASP 6.6.1, with our DFT code for the Born charges, the electronic permittivity and the expansion's effect on the gap; UPET 0.3.1 for the learned potentials; phonopy 4.13.0 to test the phonons; and our own scripts for the force constants, the longest polar waves, Fröhlich's estimate and the expansion", "known_error": "In our tests on tetrahedral group IV, III–V and II–VI semiconductors, 12 slopes near 300 K were typically 12% off measurement, mostly too gentle, and 15 zero-point shifts 40% off (most against the values in Miglio et al., arXiv:2011.12765), mostly too large in size, but other crystals may err far more: in LiH the method missed nearly all of the gap's measured fall from 0 to 300 K."}, "notes": ["Each shift, and each change of the cell, is from the static crystal, whose atoms are at rest. A band edge's shift is positive upward in energy. The edges' wave vectors are the ground state's, and a real or warm crystal may order its valleys otherwise. Excitons, spin–orbit coupling and the phonons' anharmonicity are left out.", "The thermal expansion is by the quasi-harmonic approximation to first order, in the learned potential PET-OMAD, on a structure that the potential relaxed and DFT didn't. Its strains are put on the cell that is given, and DFT gives their effect on the gap.", "That expansion may be far off, as the learned potential that gives it has no dispersion, which layers, chains and molecules need.", "The phonons were calculated in one supercell, of 72 atoms and with one wave vector for its electrons, and interpolated to a mesh of 16×28×16, with a correction for longer polar waves.", "With W, spin–orbit coupling can change an edge and its shift.", "The vibrations are calculated without rVV10, in the cell that was relaxed with it.", "In our tests on layered HfS₂ and MoSe₂, the gap's fall from 0 to 300 K at a fixed lattice was a fifth and a half of the measured one (PMC9502516 and PMC8978178), and the expansion made both misses larger.", "Fröhlich's binding, αħω, is what the field of the polar phonons alone would give a carrier at its band edge, and is only for comparison. Its mass is the square of the mean of √m over directions and over the edge's bands, a polar phonon's energy from the edge.", "A band edge's k is in the reciprocal vectors of the cell that is given.", "The remaining notes are on the crystal's structure and ground state.", "The gap in r²SCAN+rVV10 is typically 20 to 30% too narrow, by our tests.", "With spin–orbit coupling a gap in r²SCAN+rVV10 is usually too narrow, so it needn't be nearer the real one than the gap without."], "caution": "Some of these results are doubtful; see the notes after them.", "structure": {"cell": {"a": 5.544, "b": 3.204, "c": 7.343, "beta": 120.31}, "sites": [["W", "1a", 0, 0, 0], ["W", "1b", 0.4943, 0.5, 0.9994], ["Se", "1a", 0.8442, 0, 0.2696], ["S", "1a", 0.5032, 0, 0.758], ["S", "1b", -0.0016, 0.5, 0.7539], ["S", "1b", 0.3274, 0.5, 0.2443]], "relaxed_in": "r²SCAN+rVV10", "starting_structure": "a calculated one from the Open Quantum Materials Database"}, "values": {"slope_at_300_K_meV_per_K": null, "zero_point_shift_meV": null, "shift_at_300_K_meV": null, "change_from_0_to_300_K_meV": null, "band_gap_at_300_K_in_r²SCAN+rVV10_eV": null, "by_vibrations_at_a_fixed_lattice": {"slope_at_300_K_meV_per_K": -0.18, "zero_point_shift_meV": -30, "shift_at_300_K_meV": -65}, "valence_edge_at_a_fixed_lattice": {"at": "the zone-boundary point k = (0, 0, 0.5)", "slope_at_300_K_meV_per_K": 0.0, "zero_point_shift_meV": 1, "shift_at_300_K_meV": 1}, "conduction_edge_at_a_fixed_lattice": {"at": "a point near k = (0, 0.36, 0)", "slope_at_300_K_meV_per_K": -0.18, "zero_point_shift_meV": -29, "shift_at_300_K_meV": -64}, "frohlich_coupling": {"hole": 0.0082, "electron": 0.0073}, "frohlich_binding_meV": {"hole": 0.3, "electron": 0.2}, "frohlich_mass_m_e": {"hole": 0.71, "electron": 0.57}, "mean_electronic_permittivity": 11.0, "mean_static_permittivity": 11.0, "mean_polar_phonon_meV": 33, "mean_phonon_meV": 32, "rms_displacement_along_one_axis_pm": {"S": {"0 K": 4.3, "300 K": 7.3}, "Se": {"0 K": 3.6, "300 K": 7.2}, "W": {"0 K": 2.7, "300 K": 6.3}}}, "ground_state": {"method": "r²SCAN+rVV10", "program": "our DFT code", "energy_above_hull_meV_per_atom": 3, "band_gap_eV": 1.12, "band_gap_with_spin_orbit_eV": 0.99, "magnetic_order": "none"}, "notes_on_the_results": {"notes": ["The expansion changes the volume by +0.42% at 0 K and +1.16% at 300 K, by which temperature it has changed a by +0.19%, b by +0.20% and c by +0.67%.", "That would move the gap by +6 meV at 0 K and +27 meV at 300 K, with a slope of +0.072 meV/K.", "With that expansion the gap's shifts at 0 and 300 K would be −24 and −39 meV, with a slope of −0.105 meV/K. Those totals are too unsure to be among the values, and the shifts at a fixed lattice aren't those of a real crystal.", "Halving that mesh moves the shifts at 0 and 300 K by 0 and 1 meV, and the slope by 0.00 meV/K.", "Another valley lies close to the conduction edge, and may shift differently.", "In VASP's runs for the vibrations, the gap between the wave vectors of the ground state's edges is 1.15 eV before any shift.", "The modes that slide and bend the layers are therefore rough, and so is the slope, which they feed.", "The remaining notes are on the crystal's structure and ground state.", "The crystal's relaxation moved far from the starting structure."]}, "run_times": {"this_property": ["Our DFT code, r²SCAN single point (6 atoms, 140 k-points): 10 s on 4 vCPUs (AMD EPYC).", "Our DFT code, r²SCAN DFPT permittivity and Born charges with their ground state (6 atoms, 140 k-points, further k-points of its own for the field's response): 21 s on 16 vCPUs (AMD EPYC).", "The learned potential PET-OMAD, relaxation, and quasi-harmonic phonons in supercells (6-atom unit cell): 2.2 min on 4 vCPUs (AMD EPYC).", "Our DFT code, r²SCAN+rVV10 single point, 4 runs (6 atoms, 320 k-points): 14 to 15 s each on 4 vCPUs (AMD EPYC), summing to 58 s.", "Our DFT code, r²SCAN+rVV10 single point with band energies, 6 runs (6 atoms, 72 k-points): from 5 s (bands at 15 k-points) to 14 s (bands at 92 k-points) on 4 vCPUs (AMD EPYC), summing to 67 s."]}}